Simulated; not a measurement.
{"formula": "Li5NBr2", "space_group": "Immm", "property": "lattice thermal conductivity", "of": {"temperature_K": 600}, "method": {"name": "the phonons' Boltzmann equation with three-phonon, four-phonon and isotope scattering, and wave-like tunnelling between branches, on forces from r²SCAN", "program": "The DFT code, phono3py 4.13 and FourPhonon 1.3, with our own scripts for the force constants", "known_error": "In our tests near 300 K, some in PBEsol, crystals that were too anharmonic for this method or had imaginary modes came out at 0.3 to 4 times the measured value."}, "notes": ["The crystal is taken as perfectly ordered, and any mixing of its elements on one kind of site, as in a solid solution, would usually lower the conductivity, and greatly if their masses differ widely.", "Wavevectors q are in the reciprocal axes of the conventional cell.", "The remaining notes are on the crystal's structure and ground state.", "The gap in r²SCAN is typically 20 to 30% too narrow, by our tests."], "caution": "Some of these results are doubtful; see the notes after them.", "values": {"conductivity_W_per_m_K": null}, "structure": {"cell": {"a": 3.891, "b": 6.02, "c": 11.733}, "sites": [["Li", "2a", 0, 0, 0], ["Li", "8l", 0, 0.2836, 0.3807], ["N", "2b", 0, 0.5, 0.5], ["Br", "4j", 0.5, 0, 0.3259]], "relaxed_in": "r²SCAN", "starting_structure": "a calculated one from the Materials Project"}, "ground_state": {"method": "r²SCAN", "program": "dft", "energy_above_hull_meV_per_atom": 0, "magnetic_order": "none"}, "notes_on_the_results": {"notes": ["The conductivity isn't settled, since in displacements as large as thermal motion's at 600 K the cubic forces are 31.4% of the harmonic ones, and we trust force constants of the lattice at rest only up to 30%. The fitted force constants give no imaginary phonon.", "Its phonons' widths are on average 16.9% of their frequencies, counting none as over 100%, where we trust this perturbation theory only up to 8%. Without four-phonon scattering, whose calculated rates are unsure once they are so high, the mean width would be 10.8%. The solution itself came to 1.21 W/(m K), as a mean over directions. That and the figures below may be far off, and count as no values. In our tests, crystals that were too anharmonic mostly came out at 0.4 to 0.9 times their measured conductivities, but CuI at 4 times. The force constants were fitted to the forces in 140 randomly displaced supercells, with Born charges found by perturbation theory with r²SCAN.", "By direction, the solution came to 1.54 W/(m K) along a, 1.08 along b and 1.00 along c.", "The heat capacity is 2.28 MJ/(m³ K). In displacements as large as classical thermal motion's, the cubic forces are 31% of the harmonic ones. The strongest bonds set that figure, which says little of a loosely held atom. Over all the modes, most of which carry little heat, the phonons' widths are on average 16.9% of their frequencies, and would be 10.8% without four-phonon scattering. Four-phonon collisions make 28% of the scattering of those that carry the heat.", "Half of the heat is carried by phonons below 48 cm⁻¹, and nine tenths below 365, in a spectrum that reaches 687. Half is carried by free paths of over 6.3 nm, in modes that hold 0.95% of the heat capacity. Half is carried by phonons that are faster than 2.4 km/s, and half by those that live longer than 2.7 ps. These medians follow whichever modes still carry the heat, so more scattering can raise them.", "By frequency, in steps of 50 cm⁻¹ from zero, the shares of the heat are 51, 23, 3, 4, 3, 3, 2, 2, 3 and 3%, with 3% above 500. By branch, counted from the lowest at each wavevector, the first 6 carry 24, 22, 23, 2, 3 and 2%, and the other 18 together 23%.", "These are the 8 modes with the largest shares of the heat on this mesh of 1,350 wavevectors, each with its number of equivalent wavevectors, its frequency, speed and lifetime, and their joint share: branch 3 at q = (0, 1/9, 0), ×2, 27 cm⁻¹, 4.2 km/s, 16 ps, 3.1%; branch 3 at q = (1/15, 0, 0), ×2, 31 cm⁻¹, 5.0 km/s, 10 ps, 2.5%; branch 2 at q = (1/15, 1/9, 0), ×4, 24 cm⁻¹, 2.7 km/s, 19 ps, 2.4%; branch 3 at q = (1/15, 0, 1/5), ×4, 35 cm⁻¹, 4.4 km/s, 7.4 ps, 2.4%; branch 3 at q = (0, 0, 1/5), ×2, 24 cm⁻¹, 4.2 km/s, 12 ps, 2.0%; branch 1 at q = (0, 1/9, 1/5), ×4, 21 cm⁻¹, 2.5 km/s, 17 ps, 1.9%; branch 1 at q = (1/15, 1/9, 1/5), ×8, 25 cm⁻¹, 2.4 km/s, 10 ps, 1.8%; branch 3 at q = (0, 1/9, 1/5), ×4, 35 cm⁻¹, 4.0 km/s, 6.6 ps, 1.8%. The modes nearest Γ also stand for the longer waves that the mesh misses, so their shares, and those of the lowest frequencies, depend on the mesh. The four-phonon rates are sampled at random, so the lifetime and share of a mode that is scattered mostly that way can be far off.", "It would be 30% higher without four-phonon scattering, the same with one isotope of each element, and the same by relaxation times. Tunnelling between modes gives 32% of it, or 0.39 W/(m K), which is left out of the shares of the heat above. Our own correction for the longest sound waves, which phono3py's mesh samples poorly, gives 8% of the conductivity. In grains of 100 nm, whose walls scatter every phonon, it is 1.10 W/(m K), or 91% as much. That includes 0.39 W/(m K) of tunnelling, which was calculated again with the walls' scattering added to the modes' widths. Of the heat in those grains, tunnelling aside, half is carried below 55 cm⁻¹ and nine tenths below 391, and the lowest three branches carry 65%. With tunnelling, the conductivity within such a grain is 1.43 W/(m K) along a, 0.97 along b and 0.91 along c. Tunnelling isn't calculated again for the mean values without four-phonon scattering and with one isotope of each element, but is held at 0.39 W/(m K).", "By the fitted force constants, the lowest optical mode at Γ is 82 cm⁻¹, moving the atoms mostly along a, with 99% of its kinetic energy on Br; and the lowest mode of the waves that double the cell, at the zone-boundary point q = (0, 0, 1), is 55 cm⁻¹, moving the atoms mostly along a, with 98% of its kinetic energy on Br. A mode can be low because its atoms are heavy, so these shares needn't show which atom is held most loosely.", "At 600 K its phonons are strongly damped. Heat then also shifts their frequencies, which is left out, and can change the value by a third or more.", "A separate calculation of its harmonic spectrum, by frozen waves, found no imaginary mode at its own wavevectors.", "The remaining notes are on the crystal's structure and ground state.", "An estimate puts this formula's other structure higher. It rests on a stored DFT result in the DFT code's r²SCAN+rVV10, shifted by a fit to the scale of the DFT code's r²SCAN. Only the shift depends on a structure that a learned potential relaxed."]}, "run_times": {"this_property": ["Drawing of randomly displaced supercells: 2 s on 4 vCPUs (AMD EPYC).", "r²SCAN single point, 144 runs: from 6 s (24 atoms, 4 k-points) to 19 s (40 atoms, 2×2×2 k-mesh) on 4 vCPUs (AMD EPYC), summing to 27 min.", "r²SCAN DFPT permittivity and Born charges with their ground state (8 atoms, 120 k-points, further k-points of its own for the field's response): 10 s on 16 vCPUs (AMD EPYC).", "phono3py and FourPhonon, phonon Boltzmann transport with three-phonon scattering and randomly sampled four-phonon processes, after a fit of force constants to given forces (8 atoms, 1,350 three-phonon q-points): 4.6 min on 16 vCPUs (AMD EPYC).", "Together these used 3.1 vCPU-hours."]}}